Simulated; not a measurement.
{"formula": "AuRu(PO4)2", "space_group": "P-1", "property": "refractive index and optical absorption", "method": {"name": "r²SCAN by independent particles, moved to HSE06's gap, without excitons, local fields, phonons or spin–orbit coupling", "program": "dft", "known_error": "We have no test on magnets, and in our tests on 54 other crystals with direct gaps over 1.2 eV, it missed the refractive index measured below the gap by 3% on average."}, "notes": ["Spin–orbit coupling, which is left out, may change the gap and this spectrum.", "The onsets share the error of HSE06's gap. In our one test on a magnet of a 4d or 5d metal HSE06's gap was about 2 eV wider than the measured one, and in 44 magnetic insulators of 3d metals it missed by 0.7 eV on average.", "The remaining notes are on the crystal's structure and ground state.", "The magnetic orders were compared without spin–orbit coupling, which is strong on Ru, and can change which is lowest.", "r²SCAN can choose the wrong magnetic order, or give one to a crystal that really has none."], "caution": "Some of these results are doubtful; see the notes after them.", "structure": {"cell": {"a": 4.694, "b": 4.998, "c": 7.328, "alpha": 81.32, "beta": 87, "gamma": 64.5}, "sites": [["Au", "1a", 0, 0, 0], ["Ru", "1b", 0, 0, 0.5], ["P", "2i", 0.3524, 0.3135, 0.712], ["O", "2i", 0.2253, 0.2243, 0.5542], ["O", "2i", 0.2278, 0.2586, 0.9016], ["O", "2i", 0.2771, 0.8756, 0.2825], ["O", "2i", 0.2886, 0.6448, 0.6674]], "relaxed_in": "r²SCAN", "starting_structure": "a calculated one from the Alexandria database"}, "values": {"refractive_index_at_long_wavelengths": 2.32, "electronic_permittivity": 5.42, "refractive_index_at_589_nm": 3.56, "refractive_index_at_589_nm_by_polarisation": {"at 43° from b": 2.45, "at 24° from a": 3.22, "at 14° from c": 4.98}, "birefringence_at_long_wavelengths": 0.555, "birefringence_at_589_nm": 2.528, "abbe_number": null, "onset_of_direct_absorption_at_1_per_μm_eV": 2.0, "onset_above_band_gap_eV": 0.18, "onset_of_direct_absorption_at_10_per_μm_eV": 2.07, "direct_absorption_at_589_nm_per_μm": 18, "efficiency_of_an_ideal_solar_cell_0.5_μm_thick_by_direct_absorption_percent": 20.4}, "ground_state": {"method": "r²SCAN", "program": "dft", "energy_above_hull_meV_per_atom": 60, "magnetic_order": "antiferromagnetic"}, "notes_on_the_results": {"notes": ["Every transition is moved up by 1.45 eV, which makes the least direct gap 1.99 eV, as in HSE06. The band gap in HSE06 is 1.82 eV, and without phonons nothing is absorbed between the two.", "The transition across r²SCAN's least direct gap is forbidden or nearly so: its Kane energy 2|p|²/m is under 0.01 eV. No transition at that point up to 3.0 eV higher has a mean Kane energy of 1 eV. But absorption is strong just above that gap, so the transition across the least direct gap doesn't describe the edge.", "Some polarisation reaches 1 per μm at 1.99 eV, and at 2.08 eV all of them do, a spread of 0.09 eV. The first polarisation lies at 27° from c and the last at 52° from a, 88° apart.", "Up to 9 eV, the mean ε₂, smoothed by 0.1 eV, has peaks of 10 at 2.3 eV, 2.4 at 3.2 eV and 3.3 at 4.3 eV.", "Light of 589 nm lies above the direct gap, so the index there is the real part of a complex one, which we haven't tested and which can change fast with the wavelength. The mean index doesn't rise from 656 nm to 486, where it is 2.91 and 1.65, so it has no Abbe number.", "The mean indices, the absorption, its onsets and the efficiency are from n and k averaged over the three principal polarisations, whose permittivities are the eigenvalues of the complex tensor. The electronic permittivity is the mean of those eigenvalues in the static limit, and so needn't be the mean index squared. At 589 nm the three polarisations have indices of 2.48, 3.22 and 4.97, and coefficients 4πk/λ of 2.3, 11 and 40 per μm. The principal polarisations aren't all linear here, so their indices differ from those of linear ones, which give the birefringence. The onsets that are given for single polarisations are for linear ones, which needn't be these. Where the polarisations differ much, a real film or powder can be far from their mean, depending on its grains' size and orientation.", "Sunlight (AM1.5G) offers 19.1 mA/cm² above the band gap of 1.82 eV, of which a film 500 nm thick on a mirror, with no reflection at its front, absorbs 14.6 by direct transitions. With only the radiative loss of a perfect absorber with that gap, a film's efficiency would be 20.4%. That is as uncertain as the absorption near the edge.", "The shift exceeds the gap that it corrects, so the strength of the absorption near the edge is uncertain. Where that absorption is strong, the index is uncertain too, even at long wavelengths. In a magnet one shift for all transitions is crude, and those within an ion's own shell, which colour many such crystals, are missing. If p, d or f levels of Au form a band edge, spin–orbit coupling mixes them, which can brighten a weak or forbidden transition, though not one that parity forbids, and can shrink the spread between polarisations.", "HSE06 can hold up moments and open a false gap in a compound of a 4d or 5d metal that is really a metal, as many ruthenates and molybdates are.", "The remaining notes are on the crystal's structure and ground state.", "The crystal's relaxation began in space group C2/m with 12 atoms in the primitive cell, and didn't keep that symmetry.", "Against the structure on which the magnetic orders were first compared, the lowest one's relaxation strains the crystal by up to 7.1% and shifts atoms by up to 0.40 Å.", "Without a U, the gap in r²SCAN of a compound with moments on an open d shell can be several times too narrow."]}, "run_times": {"this_property": ["HSE06 single point with band energies (24 atoms, 30 k-points, bands at 8 k-points, spin-polarised): 85 s on 16 vCPUs (AMD EPYC).", "r²SCAN single point with independent-particle optics (24 atoms, 294 k-points, 171 bands, k·p interpolation between the k-points, spin-polarised): 2.6 min on 16 vCPUs (AMD EPYC).", "r²SCAN single point with independent-particle optics (24 atoms, 294 k-points, 1 k-point for the optics, 41 empty bands, spin-polarised): 82 s on 16 vCPUs (AMD EPYC).", "Together these used 87 vCPU-minutes."]}}